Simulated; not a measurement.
{"formula": "BaSr2ZrO5", "space_group": "Immm", "property": "large polarons", "method": {"name": "r²SCAN, by Fröhlich's model and Feynman's solution of it, from the band masses, the Born charges and the vibrations at Γ", "program": "dft", "known_error": "In our tests on six simple semiconductors and halides, the electrons' coupling lay within 20% of the value that follows from measurements in five (listed by Devreese, arXiv:cond-mat/0004497) and was half of it in CuCl (whose measured phonon we took from memory), and holes, edges of d or f bands and compounds of Pb, Bi or Po weren't tested."}, "notes": ["The remaining notes are on the crystal's structure and ground state.", "The gap in r²SCAN is typically 20 to 30% too narrow, by our tests."], "caution": "Some of these results are doubtful; see the notes after them.", "structure": {"cell": {"a": 4.08, "b": 6.102, "c": 11.984}, "sites": [["Ba", "2a", 0, 0, 0], ["Sr", "4j", 0.5, 0, 0.2838], ["Zr", "2c", 0.5, 0.5, 0], ["O", "2d", 0.5, 0, 0.5], ["O", "8l", 0, 0.2381, 0.3708]], "relaxed_in": "r²SCAN", "starting_structure": "a calculated one from the Alexandria database"}, "values": {"electron_frohlich_coupling": null, "electron_polaron_binding_meV": null, "electron_polaron_mass_m_e": null, "hole_frohlich_coupling": null, "hole_polaron_binding_meV": null, "hole_polaron_mass_m_e": null, "mean_longitudinal_polar_phonon_meV": null}, "ground_state": {"method": "r²SCAN", "program": "dft", "energy_above_hull_meV_per_atom": 58, "magnetic_order": "none"}, "notes_on_the_results": {"notes": ["A vibration at Γ is imaginary, at 23i cm⁻¹, so the crystal would distort. That vibration's kinetic energy is 69% Ba, 17% O and 10% Sr. The model can't be solved with that vibration. ε∞, which doesn't depend on the vibrations, is 3.87."]}, "run_times": {"this_property": ["r²SCAN DFPT Γ-point phonons, permittivity and Born charges with their ground state (9 atoms, 72 k-points, further k-points of its own for the field's response): 26 s on 16 vCPUs (Intel Xeon).", "r²SCAN single point with band energies, 6 runs (9 atoms, 72 k-points): from 9 s (bands at 4 k-points) to 18 s (bands at 56 k-points) on 4 vCPUs (Intel Xeon), summing to 77 s.", "Together these used 12 vCPU-minutes."]}}